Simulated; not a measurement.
{"formula": "MoPd4Pt4", "space_group": "I4/mmm", "property": "plasma frequency and Fermi velocity", "method": {"name": "r²SCAN", "program": "Our DFT code and BoltzTraP2 26.3.1", "known_error": "In our tests on 28 metals, its plasma frequencies missed the measured ones by 13% in the median and were mostly too high, most of all in the magnets Fe and FeSn, at 1.7 and 2.6 times the measured."}, "notes": ["BoltzTraP2 interpolated the bands from 997 irreducible k-points. The sums over the Fermi surface are at 300 K, without spin–orbit coupling. The plasma frequency is Drude's, unscreened. All electrons are taken to have one mean free path λ, which isn't calculated. Correlations that make electrons heavier are left out."], "values": {"plasma_frequency_eV": 4.54, "rms_fermi_velocity_1e5_m_per_s": 3.35, "resistivity_times_mean_free_path_1e-16_ohm_m2": 9.46, "lowest_plasma_frequency_eV": 4.18, "highest_plasma_frequency_eV": 4.7, "resistivity_times_mean_free_path_along_best_axis_1e-16_ohm_m2": 8.93, "resistivity_times_mean_free_path_along_worst_axis_1e-16_ohm_m2": 10.7}, "structure": {"cell": {"a": 8.314, "c": 3.926}, "sites": [["Mo", "2a", 0, 0, 0], ["Pd", "8i", 0.3294, 0, 0], ["Pt", "8h", 0.3379, 0.3379, 0]], "relaxed_in": "r²SCAN", "starting_structure": "a calculated one from the Alexandria database"}, "ground_state": {"method": "r²SCAN", "program": "our DFT code", "energy_above_hull_meV_per_atom": 0, "magnetic_order": "none"}, "repeats": [{"of": "a sum over the Fermi surface", "report": ["Fermi surface at 300 K, on the structure that our DFT code relaxed, by BoltzTraP2 on VASP's bands in r²SCAN without spin–orbit coupling.", "The plasma frequency is 4.66 eV in the ab plane and 4.13 along c, with a root mean square of 4.49. The root-mean-square velocity is 3.31 × 10⁵ m/s. On its own k-mesh and at 300 K, this sum has 1.06 states per eV and atom at the Fermi level.", "With one mean free path for all electrons, the resistivity times that path is 8.97 × 10⁻¹⁶ Ω m² in the ab plane and 11.0 along c, with a harmonic mean of 9.55.", "Each run chooses its own uniform k-mesh, which here has 3,993 points, so part of any difference from another run may be the mesh's."], "run_times": {"this_calculation": ["BoltzTraP2, band interpolation and Boltzmann transport, 3 runs (9 atoms, 11 bands): from 5 s (78 irreducible k-points) to 7 s (357 irreducible k-points) on 4 vCPUs (Intel Xeon), summing to 18 s."]}}], "notes_on_the_results": {"notes": ["The plasma frequency is 4.70 eV in the ab plane and 4.18 along c, with a root mean square of 4.54. On their own k-mesh, these sums have 1.06 states per eV and atom at the Fermi level.", "The resistivity times λ is 8.93 × 10⁻¹⁶ Ω m² in the ab plane and 10.7 along c, with a harmonic mean of 9.46."]}, "run_times": {"this_property": ["Our DFT code, r²SCAN single point with band energies (9 atoms, 320 k-points, bands at 78 k-points): 25 s on 4 vCPUs (Intel Xeon).", "Our DFT code, r²SCAN single point with band energies, 6 runs (9 atoms, 320 k-points): from 12 s (bands at 320 k-points) to 22 s (bands at 997 k-points) on 16 vCPUs, summing to 93 s.", "BoltzTraP2, band interpolation and Boltzmann transport, 4 runs (9 atoms, 11 bands): from 4 s (78 irreducible k-points) to 11 s (997 irreducible k-points) on 4 vCPUs (Intel Xeon), summing to 27 s.", "Together these used 28 vCPU-minutes."]}}